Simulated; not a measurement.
{"material": "amorphous SiO₂/largely crystalline HfO₂ with an oxide layer of 75% Ag and 25% Mo", "family": "dipole layers between amorphous silica and largely crystalline hafnia", "design": {"dopant": "Mo", "codopant": "Ag", "share": 75}, "added_cations_1e14_per_cm2": {"Ag": 5.44, "Mo": 1.81}, "method": "Learned potentials made this structure. NEP89 quenched the two films, and PET-MAD relaxed them, and then, with every mass set to 25 u, melted the middle of the stack at 5000 K, held it at 3200 K for 4.5 ps, cooled it to 1400 K in 9 ps and then to 100 K, and relaxed it. r²SCAN at 500 eV (PAW, Γ point, dipole correction) then relaxed it for up to 12 steps, towards 0.12 eV/Å. Atoms tagged 0 stayed where the potentials put them, and those tagged 2 moved as one body. The undoped stacks' and crystalline oxides' values were calculated beforehand in the DFT code, with the same PAW files. A threshold shift is the vacuum step of a blank, which is the same stack with a layer of HfO₂, less this stack's.", "check_against_measurements": "This method missed its check: for six elements, differences between mean shifts were 0.32 V off, where 0.25 was allowed and predicting no change gives 0.44. That supports a large change's direction, and not its size. The other quantities are unchecked. No measured shift was compared for Ag. No measured shift was compared for Mo.", "limits": "There is no silicon channel, gate metal or fixed charge, and the layer was put at the interface by hand. The potentials have no explicit long-range electrostatics. PET-MAD's energies favour large dipoles more than r²SCAN's do, so it probably exaggerates differences between layers. The slab's free faces can set its gap. The melt's height is fixed by an assumed volume for each oxide, which the added thickness mostly repeats.", "note": "This is one small glass. Its step scatters from glass to glass by 0.6 to 1.2 V, depending on the layer, so only the mean of many is a prediction. A state's shares are as the DFT code divides it among the atoms, and another division would give other shares.", "zero_of_the_shifts": "The blank only adds HfO₂ to HfO₂, which should shift nothing, yet its vacuum step lies 0.26 ± 0.05 V from that of the stack with no layer, for an unknown cause. So the zero of these shifts is unsure by about that much, and those from the blank were mostly more negative than the measured ones.", "threshold_shift_of_all_cells_V": {"mean": -0.892, "standard_error": 0.084, "cells": 124, "mean_from_the_stack_with_no_layer": -0.617}, "r2SCAN": {"vacuum_step_hafnia_less_silica_eV": 0.122, "slab_gap_eV": 2.131, "highest_filled_state_shares": {"Si": 0.0, "O": 0.41, "Hf": 0.02, "Ag": 0.57, "Mo": 0.0}, "lowest_empty_state_shares": {"Si": 0.05, "O": 0.41, "Hf": 0.0, "Ag": 0.54, "Mo": 0.0}, "threshold_shift_V": -1.389, "largest_force_left_eV_per_angstrom": 0.071, "dopants": {"Ag": {"effective_coordination_number": 2.99, "oxygen_bond_angstrom": 2.293, "share_of_its_oxygens_on_Si": 0.35, "share_of_its_oxygens_on_Hf": 0.5}, "Mo": {"effective_coordination_number": 3.92, "oxygen_bond_angstrom": 1.777, "share_of_its_oxygens_on_Si": 0.12, "share_of_its_oxygens_on_Hf": 0.5}}, "Si_O_Si_bridges": 46, "oxygens_on_one_Si": 4, "O_O_bonds": 0}, "structure_from_the_learned_potentials": {"cell_angstrom": [10.5, 10.5, 29.0], "elements": "Si O Si O O O O O O Si O O Si O O O Si O O O Si O O O Si O O O O O Si O Si Si Si Si Si Si O O O O O Si Si O O O Si O O Si O Si Si O O Si O Si O O O O Si O O O O O Si O O O O Hf O O O O Hf O O Hf O Hf Hf O O O O O Hf O Hf O Hf O Hf Hf Hf O Hf O Hf O Hf O Hf O O Hf O O Hf O Hf O O O O O O Hf Hf Hf Hf O O O O Hf O O O O O O O O O Hf O O O O O O Ag O Ag O Ag Ag Ag O Mo O Ag O Mo", "tags": "11010110011110111000000011111010111100011100100100101001100110111001000112222112122212121111211211121212221122211211221112111221122222221111221211111111111111111", "positions_angstrom": [[8.944, 4.583, 12.679], [2.282, 9.215, 14.623], [9.562, 9.841, 6.476], [9.951, 8.386, 11.886], [8.583, 8.67, 5.868], [10.242, 3.921, 11.892], [1.81, 2.05, 11.997], [3.155, 3.699, 8.031], [9.185, 4.072, 5.771], [3.447, 5.64, 11.442], [2.568, 0.499, 9.826], [0.329, 0.15, 11.087], [7.731, 8.592, 9.602], [2.905, 9.26, 7.763], [3.986, 8.802, 10.166], [5.878, 3.605, 9.866], [2.756, 9.443, 9.352], [1.441, 1.63, 7.466], [7.373, 2.01, 5.95], [2.531, 6.176, 7.481], [7.741, 3.559, 6.402], [5.068, 5.57, 7.76], [2.299, 7.861, 5.54], [6.284, 1.317, 8.222], [1.888, 0.579, 11.33], [1.243, 3.184, 9.768], [9.409, 8.876, 9.394], [4.896, 5.036, 11.891], [6.903, 9.775, 10.115], [8.574, 0.166, 7.493], [6.388, 9.39, 13.353], [7.752, 3.458, 8.057], [3.754, 8.667, 11.786], [6.897, 2.542, 9.136], [6.065, 3.997, 11.457], [7.256, 1.571, 11.932], [7.122, 0.737, 6.965], [2.515, 6.272, 5.863], [0.587, 4.054, 7.486], [2.71, 9.912, 12.138], [6.82, 0.166, 12.506], [3.411, 5.706, 9.822], [2.121, 0.061, 5.562], [1.067, 1.28, 5.898], [8.568, 7.529, 12.108], [4.037, 5.784, 5.386], [10.129, 0.573, 5.563], [1.387, 8.621, 9.859], [3.575, 5.255, 8.315], [0.416, 9.106, 6.987], [5.989, 2.576, 12.25], [7.108, 8.424, 6.567], [9.162, 6.201, 12.81], [5.492, 5.781, 6.2], [1.964, 9.177, 6.437], [7.573, 4.527, 11.777], [6.108, 9.824, 14.877], [1.657, 3.068, 8.203], [7.347, 8.009, 8.126], [1.215, 3.464, 11.384], [7.843, 7.308, 10.683], [6.373, 9.893, 6.407], [3.188, 7.144, 11.979], [2.248, 4.629, 11.841], [10.482, 9.159, 10.571], [0.985, 2.749, 5.188], [1.237, 5.369, 5.315], [7.718, 1.893, 10.394], [6.233, 7.219, 5.934], [6.572, 4.59, 5.874], [0.334, 4.105, 5.886], [7.608, 8.263, 13.22], [9.325, 6.488, 18.085], [2.382, 8.037, 21.991], [0.619, 3.103, 23.806], [4.131, 6.923, 22.278], [5.876, 5.516, 21.792], [3.557, 3.61, 16.625], [4.185, 1.468, 20.099], [7.635, 0.296, 23.743], [5.871, 0.077, 19.656], [4.127, 3.107, 23.804], [0.625, 0.294, 23.749], [4.124, 1.672, 22.28], [10.468, 2.264, 15.243], [0.631, 6.92, 22.284], [9.42, 5.057, 19.604], [7.623, 3.106, 23.802], [7.559, 2.345, 15.992], [8.804, 4.1, 14.218], [9.771, 8.949, 18.883], [2.802, 1.25, 17.924], [9.373, 4.256, 23.379], [8.058, 8.677, 16.714], [5.938, 5.246, 19.661], [2.369, 0.26, 21.794], [9.245, 0.179, 19.654], [0.732, 4.144, 19.681], [7.64, 2.71, 18.317], [2.373, 4.255, 23.379], [2.487, 0.229, 19.604], [5.875, 2.788, 21.984], [0.634, 7.625, 18.349], [4.123, 5.547, 23.746], [0.621, 1.67, 22.277], [4.137, 8.355, 23.806], [7.677, 7.927, 18.548], [7.646, 6.594, 20.149], [5.876, 4.257, 23.373], [7.63, 8.356, 23.804], [5.881, 8.04, 21.983], [4.126, 7.915, 18.541], [0.613, 0.963, 20.027], [9.374, 5.516, 21.799], [2.334, 5.228, 19.763], [0.734, 7.553, 16.265], [9.384, 9.508, 23.375], [9.384, 8.038, 21.991], [4.161, 6.656, 20.161], [8.531, 0.811, 17.867], [7.543, 9.402, 19.949], [0.636, 8.353, 23.812], [4.191, 9.43, 19.884], [4.294, 2.669, 18.166], [7.094, 10.38, 16.522], [7.626, 1.672, 22.273], [5.884, 9.505, 23.374], [5.92, 6.715, 18.235], [5.884, 1.293, 17.92], [5.878, 0.263, 21.792], [7.622, 5.548, 23.751], [7.631, 6.923, 22.279], [4.127, 0.296, 23.748], [2.372, 2.784, 21.994], [9.379, 0.263, 21.788], [2.367, 5.512, 21.796], [0.637, 6.686, 20.142], [7.629, 4.079, 19.944], [5.927, 9.252, 17.998], [2.136, 9.026, 18.522], [0.625, 5.545, 23.756], [2.382, 9.505, 23.38], [7.574, 1.487, 20.116], [9.373, 2.79, 21.986], [3.943, 7.822, 16.445], [2.568, 6.353, 14.451], [5.052, 8.752, 12.704], [8.538, 1.974, 12.88], [1.713, 3.121, 15.909], [2.45, 6.469, 18.181], [2.362, 0.354, 16.021], [9.199, 3.814, 17.957], [9.178, 5.245, 16.1], [9.302, 7.93, 15.024], [4.624, 5.49, 16.437], [6.015, 3.911, 18.017], [8.823, 2.007, 14.754], [8.661, 0.248, 14.983], [0.298, 6.972, 8.389], [4.026, 4.128, 19.581], [2.402, 7.698, 15.48]]}, "structure_after_r2SCAN": {"cell_angstrom": [10.5, 10.5, 29.0], "elements": "Si O Si O O O O O O Si O O Si O O O Si O O O Si O O O Si O O O O O Si O Si Si Si Si Si Si O O O O O Si Si O O O Si O O Si O Si Si O O Si O Si O O O O Si O O O O O Si O O O O Hf O O O O Hf O O Hf O Hf Hf O O O O O Hf O Hf O Hf O Hf Hf Hf O Hf O Hf O Hf O Hf O O Hf O O Hf O Hf O O O O O O Hf Hf Hf Hf O O O O Hf O O O O O O O O O Hf O O O O O O Ag O Ag O Ag Ag Ag O Mo O Ag O Mo", "tags": "11010110011110111000000011111010111100011100100100101001100110111001000112222112122212121111211211121212221122211211221112111221122222221111221211111111111111111", "positions_angstrom": [[8.961, 4.347, 12.656], [2.861, 8.344, 14.409], [9.562, 9.841, 6.476], [10.07, 8.096, 11.794], [8.583, 8.67, 5.868], [10.217, 3.736, 11.79], [1.803, 1.92, 11.982], [3.155, 3.699, 8.031], [9.185, 4.072, 5.771], [3.433, 5.515, 11.46], [2.586, 0.387, 9.859], [0.361, -0.044, 11.11], [7.859, 8.462, 9.612], [2.905, 9.26, 7.763], [4.026, 8.708, 10.195], [5.876, 3.563, 9.858], [2.806, 9.348, 9.364], [1.441, 1.63, 7.466], [7.373, 2.01, 5.95], [2.531, 6.176, 7.481], [7.741, 3.559, 6.402], [5.068, 5.57, 7.76], [2.299, 7.861, 5.54], [6.284, 1.317, 8.222], [1.904, 0.438, 11.356], [1.242, 3.08, 9.748], [9.52, 8.71, 9.32], [4.888, 4.908, 11.884], [7.221, 9.658, 10.337], [8.574, 0.166, 7.493], [6.419, 9.112, 13.301], [7.752, 3.458, 8.057], [3.744, 8.514, 11.819], [6.906, 2.525, 9.137], [6.06, 3.865, 11.468], [7.18, 1.31, 11.87], [7.122, 0.737, 6.965], [2.515, 6.272, 5.863], [0.587, 4.054, 7.486], [2.748, 9.8, 12.185], [6.534, 0.061, 12.632], [3.421, 5.642, 9.832], [2.121, 0.061, 5.562], [1.067, 1.28, 5.898], [8.65, 7.307, 12.019], [4.037, 5.784, 5.386], [10.129, 0.573, 5.563], [1.465, 8.482, 9.828], [3.575, 5.255, 8.315], [0.416, 9.106, 6.987], [5.992, 2.425, 12.206], [7.108, 8.424, 6.567], [9.195, 5.977, 12.8], [5.492, 5.781, 6.2], [1.964, 9.177, 6.437], [7.567, 4.383, 11.797], [6.279, 9.29, 14.896], [1.657, 3.068, 8.203], [7.347, 8.009, 8.126], [1.214, 3.321, 11.36], [7.985, 7.076, 10.554], [6.373, 9.893, 6.407], [3.101, 7.02, 11.948], [2.222, 4.5, 11.793], [10.56, 8.977, 10.542], [0.985, 2.749, 5.188], [1.237, 5.369, 5.315], [7.676, 1.794, 10.364], [6.233, 7.219, 5.934], [6.572, 4.59, 5.874], [0.334, 4.105, 5.886], [7.672, 8.093, 13.023], [9.859, 5.555, 17.938], [2.925, 7.059, 21.845], [1.162, 2.125, 23.66], [4.674, 5.945, 22.132], [6.419, 4.539, 21.646], [3.924, 2.61, 16.565], [4.728, 0.504, 19.952], [8.178, -0.682, 23.597], [6.406, -0.874, 19.524], [4.67, 2.129, 23.659], [1.168, -0.684, 23.603], [4.668, 0.694, 22.134], [10.749, 1.74, 14.837], [1.174, 5.942, 22.139], [9.961, 4.116, 19.483], [8.166, 2.128, 23.656], [8.018, 1.85, 15.922], [8.903, 3.69, 14.116], [10.3, 8.024, 18.652], [3.373, 0.246, 17.788], [9.916, 3.278, 23.233], [8.515, 7.759, 16.492], [6.456, 4.31, 19.522], [2.912, -0.718, 21.648], [9.779, -0.764, 19.476], [1.261, 3.187, 19.595], [8.165, 1.808, 18.192], [2.916, 3.277, 23.234], [3.023, -0.748, 19.468], [6.418, 1.81, 21.838], [1.178, 6.677, 18.176], [4.666, 4.569, 23.6], [1.164, 0.692, 22.131], [4.68, 7.377, 23.66], [8.215, 6.988, 18.386], [8.184, 5.659, 19.987], [6.419, 3.279, 23.228], [8.173, 7.378, 23.658], [6.424, 7.062, 21.837], [4.66, 6.963, 18.405], [1.148, -0.012, 19.879], [9.917, 4.538, 21.653], [2.858, 4.272, 19.619], [1.337, 6.657, 16.085], [9.927, 8.53, 23.229], [9.927, 7.06, 21.845], [4.699, 5.696, 20.014], [9.037, -0.102, 17.679], [8.097, 8.454, 19.789], [1.178, 7.375, 23.666], [4.733, 8.464, 19.752], [4.806, 1.72, 18.059], [7.568, 9.479, 16.412], [8.169, 0.694, 22.127], [6.427, 8.527, 23.229], [6.442, 5.768, 18.086], [6.422, 0.356, 17.774], [6.421, -0.715, 21.646], [8.165, 4.57, 23.606], [8.174, 5.945, 22.133], [4.67, -0.682, 23.602], [2.915, 1.806, 21.848], [9.922, -0.715, 21.642], [2.91, 4.534, 21.65], [1.167, 5.741, 19.978], [8.159, 3.147, 19.817], [6.46, 8.305, 17.88], [2.663, 8.06, 18.41], [1.168, 4.567, 23.61], [2.925, 8.528, 23.234], [8.12, 0.53, 19.966], [9.916, 1.812, 21.84], [4.47, 6.936, 16.297], [3.201, 5.527, 14.198], [5.087, 8.448, 12.667], [8.559, 1.54, 12.738], [2.064, 2.203, 15.766], [2.993, 5.509, 18.028], [3.103, -0.552, 15.837], [9.77, 2.857, 17.872], [9.468, 4.407, 16.064], [9.76, 6.936, 14.901], [5.026, 4.491, 16.269], [6.506, 2.974, 17.922], [9.062, 1.437, 14.553], [8.906, -0.318, 14.797], [0.284, 6.814, 8.419], [4.534, 3.165, 19.477], [2.978, 6.83, 15.277]]}, "run_times": ["melt and quench of 2 cells with the learned potential PET-MAD, 64 runs (161 atoms): 1,907 to 6,423 s each on 4 vCPUs (AMD EPYC, Intel Xeon).", "r²SCAN relaxation, 124 runs (161 atoms): 119 to 1,151 s each on 16 vCPUs (AMD EPYC, Intel Xeon).", "HSE06 single point, 4 runs (161 atoms): 482 to 932 s each on 16 vCPUs (AMD EPYC, Intel Xeon)."]}